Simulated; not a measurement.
{"material": "amorphous SiO₂/largely crystalline HfO₂ with an oxide layer of 50% Al and 50% Mg", "family": "dipole layers between amorphous silica and largely crystalline hafnia", "design": {"dopant": "Al", "codopant": "Mg", "share": 50}, "added_cations_1e14_per_cm2": {"Al": 3.63, "Mg": 3.63}, "method": "Learned potentials made this structure. NEP89 quenched the two films, and PET-MAD relaxed them, and then, with every mass set to 25 u, melted the middle of the stack at 5000 K, held it at 3200 K for 4.5 ps, cooled it to 1400 K in 9 ps and then to 100 K, and relaxed it. r²SCAN at 500 eV (PAW, Γ point, dipole correction) then relaxed it for up to 12 steps, towards 0.12 eV/Å. Atoms tagged 0 stayed where the potentials put them, and those tagged 2 moved as one body. The undoped stacks' and crystalline oxides' values were calculated beforehand in the DFT code, with the same PAW files. A threshold shift is the vacuum step of a blank, which is the same stack with a layer of HfO₂, less this stack's.", "check_against_measurements": "This method missed its check: for six elements, differences between mean shifts were 0.32 V off, where 0.25 was allowed and predicting no change gives 0.44. That supports a large change's direction, and not its size. The other quantities are unchecked. Measured with Al alone, in other stacks: +40 mV for each 10¹⁴/cm² (Suarez-Segovia et al., IEEE Electron Device Letters), and +0.12 V for 0.56 nm of its oxide (Zheng et al., IEEE Transactions on Electron Devices, 2022).", "limits": "There is no silicon channel, gate metal or fixed charge, and the layer was put at the interface by hand. The potentials have no explicit long-range electrostatics. PET-MAD's energies favour large dipoles more than r²SCAN's do, so it probably exaggerates differences between layers. The slab's free faces can set its gap. The melt's height is fixed by an assumed volume for each oxide, which the added thickness mostly repeats.", "note": "This is one small glass. Its step scatters from glass to glass by 0.6 to 1.2 V, depending on the layer, so only the mean of many is a prediction. A state's shares are as the DFT code divides it among the atoms, and another division would give other shares.", "zero_of_the_shifts": "The blank only adds HfO₂ to HfO₂, which should shift nothing, yet its vacuum step lies 0.26 ± 0.05 V from that of the stack with no layer, for an unknown cause. So the zero of these shifts is unsure by about that much, and those from the blank were mostly more negative than the measured ones.", "threshold_shift_of_all_cells_V": {"mean": -0.264, "standard_error": 0.083, "cells": 128, "mean_from_the_stack_with_no_layer": 0.0}, "r2SCAN": {"vacuum_step_hafnia_less_silica_eV": -2.444, "slab_gap_eV": 2.901, "highest_filled_state_shares": {"O": 0.95, "Si": 0.04, "Hf": 0.0, "Mg": 0.01, "Al": 0.0}, "lowest_empty_state_shares": {"O": 0.39, "Si": 0.0, "Hf": 0.61, "Mg": 0.0, "Al": 0.0}, "threshold_shift_V": 1.528, "largest_force_left_eV_per_angstrom": 0.108, "dopants": {"Al": {"effective_coordination_number": 4.15, "oxygen_bond_angstrom": 1.777, "share_of_its_oxygens_on_Si": 0.24, "share_of_its_oxygens_on_Hf": 0.82}, "Mg": {"effective_coordination_number": 3.89, "oxygen_bond_angstrom": 2.041, "share_of_its_oxygens_on_Si": 0.67, "share_of_its_oxygens_on_Hf": 0.4}}, "Si_O_Si_bridges": 42, "oxygens_on_one_Si": 12, "O_O_bonds": 0}, "structure_from_the_learned_potentials": {"cell_angstrom": [10.5, 10.5, 29.0], "elements": "O O O O O O O O O O Si O O Si O Si O Si Si Si O O Si O Si Si O O O O O O O O O Si Si Si Si O O O O Si Si Si Si O O O O O O Si O Si Si Si O Si Si O O O Si O O O O O O O O O Hf O O Hf O O O O Hf Hf O Hf Hf O O O O O O O Hf Hf Hf O O O Hf O O O O Hf O O O O O Hf Hf O O O O Hf O O O Hf Hf O O Hf Hf O O O Hf O Hf O O Hf Hf O Hf O Hf O O O O Mg Mg Al O Al O O O O Mg O Al Mg O O O Al", "tags": "111111010110011001101100110001111110100000001100101011010100010101000000212212122222111121121111122112211112221212222211212122112222211111212211111111111111111111", "positions_angstrom": [[1.651, 5.531, 12.073], [3.062, 7.582, 12.375], [9.388, 9.857, 10.943], [1.396, 0.309, 10.082], [9.737, 5.192, 11.27], [10.078, 1.866, 13.812], [4.453, 9.65, 7.052], [7.591, 0.901, 14.485], [8.537, 1.467, 6.603], [8.322, 7.324, 10.638], [3.206, 5.927, 12.083], [7.376, 3.233, 5.29], [0.946, 4.693, 7.292], [3.632, 1.092, 12.545], [5.962, 0.185, 10.922], [6.876, 3.673, 9.214], [5.668, 2.308, 6.815], [4.389, 8.598, 12.32], [1.762, 1.905, 10.453], [7.638, 4.477, 6.331], [7.425, 4.804, 10.221], [7.008, 2.138, 9.644], [7.037, 1.801, 6.075], [3.736, 7.984, 9.111], [0.826, 1.26, 13.022], [10.372, 10.277, 9.767], [4.227, 7.091, 6.704], [0.634, 2.072, 6.883], [2.06, 8.692, 7.185], [6.336, 8.024, 19.252], [4.093, 5.271, 13.211], [3.918, 5.811, 10.614], [5.298, 7.916, 11.148], [0.7, 2.165, 11.637], [7.951, 8.916, 12.819], [10.15, 5.696, 7.316], [8.93, 8.46, 11.688], [1.544, 3.213, 7.621], [5.978, 0.838, 9.462], [6.539, 0.26, 5.698], [0.088, 8.867, 9.018], [5.784, 6.479, 8.681], [7.687, 3.846, 7.829], [4.573, 2.698, 7.941], [5.268, 8.186, 15.362], [4.77, 6.995, 9.88], [0.469, 8.68, 7.436], [9.09, 5.178, 6.19], [5.074, 8.726, 13.763], [5.279, 3.87, 8.856], [6.209, 9.234, 16.07], [10.352, 9.984, 6.66], [3.244, 1.9, 11.151], [8.938, 1.67, 14.89], [9.738, 0.863, 8.79], [0.118, 6.011, 12.326], [5.798, 6.813, 7.073], [8.708, 5.808, 10.204], [4.536, 1.378, 8.897], [9.944, 0.983, 7.19], [3.575, 8.362, 7.522], [5.783, 6.652, 15.245], [6.461, 5.6, 6.244], [3.489, 9.957, 12.085], [6.073, 9.755, 6.915], [4.99, 1.258, 13.371], [9.519, 5.755, 8.809], [6.605, 8.215, 6.763], [3.15, 3.108, 7.28], [6.627, 10.364, 8.331], [1.504, 2.949, 9.209], [10.481, 7.232, 6.918], [4.679, 1.366, 21.892], [7.963, 0.318, 18.196], [1.176, 8.088, 23.282], [1.174, 9.341, 21.699], [3.164, 2.756, 19.343], [6.425, 5.503, 22.182], [4.76, 0.346, 18.245], [1.179, 6.616, 21.894], [6.425, 4.128, 23.652], [8.173, 9.343, 21.699], [9.926, 5.505, 22.182], [4.678, 2.836, 23.284], [1.696, 5.043, 17.858], [1.201, 3.948, 19.522], [9.908, 1.346, 18.255], [2.872, 5.156, 20.155], [8.176, 6.619, 21.892], [9.918, 5.278, 19.67], [1.177, 10.472, 18.053], [1.179, 4.09, 21.702], [3.207, 8.052, 19.144], [6.446, 0.019, 20.087], [9.804, 6.719, 17.987], [1.185, 9.022, 19.471], [2.855, 1.146, 18.163], [2.928, 1.688, 23.71], [2.926, 4.129, 23.66], [7.534, 5.35, 17.986], [8.239, 3.932, 19.561], [9.921, 1.69, 23.709], [2.928, 6.94, 23.71], [6.435, 5.291, 20.155], [0.929, 3.73, 15.048], [3.0, 6.752, 17.495], [5.722, 3.904, 15.211], [6.426, 9.38, 23.657], [8.177, 1.371, 21.883], [4.676, 6.618, 21.89], [2.894, 10.453, 20.037], [9.924, 0.254, 22.183], [7.258, 3.84, 16.508], [6.425, 6.937, 23.709], [9.926, 6.939, 23.708], [4.682, 9.342, 21.697], [4.673, 4.091, 21.701], [2.926, 0.254, 22.182], [9.923, 7.991, 19.786], [10.046, 5.772, 13.768], [1.175, 1.366, 21.899], [4.714, 9.341, 19.614], [4.678, 8.087, 23.282], [8.613, 2.966, 17.854], [2.926, 9.38, 23.651], [8.176, 2.838, 23.278], [4.616, 4.126, 19.672], [6.309, 2.826, 19.415], [8.176, 4.095, 21.696], [6.431, 1.686, 23.707], [8.175, 8.088, 23.283], [9.925, 4.131, 23.653], [6.428, 0.251, 22.181], [1.142, 2.538, 17.876], [9.609, 5.518, 16.464], [2.228, 3.694, 16.367], [8.233, 9.211, 19.477], [8.611, 8.291, 17.633], [1.176, 2.839, 23.286], [6.362, 2.101, 16.891], [2.927, 5.501, 22.187], [9.921, 9.381, 23.654], [9.912, 0.005, 19.924], [3.362, 5.305, 15.928], [8.641, 3.336, 15.135], [7.952, 9.924, 16.283], [1.591, 8.918, 12.051], [6.384, 1.232, 18.494], [2.386, 1.51, 13.539], [9.971, 4.633, 15.022], [3.435, 2.059, 16.435], [4.721, 5.682, 18.268], [3.843, 8.032, 16.232], [0.669, 10.198, 12.959], [5.24, 1.902, 15.233], [9.984, 2.733, 19.865], [6.288, 6.36, 18.736], [6.773, 0.055, 12.777], [9.498, 0.911, 16.226], [10.459, 7.662, 12.011], [1.103, 7.618, 17.82], [4.767, 5.31, 14.804]]}, "structure_after_r2SCAN": {"cell_angstrom": [10.5, 10.5, 29.0], "elements": "O O O O O O O O O O Si O O Si O Si O Si Si Si O O Si O Si Si O O O O O O O O O Si Si Si Si O O O O Si Si Si Si O O O O O O Si O Si Si Si O Si Si O O O Si O O O O O O O O O Hf O O Hf O O O O Hf Hf O Hf Hf O O O O O O O Hf Hf Hf O O O Hf O O O O Hf O O O O O Hf Hf O O O O Hf O O O Hf Hf O O Hf Hf O O O Hf O Hf O O Hf Hf O Hf O Hf O O O O Mg Mg Al O Al O O O O Mg O Al Mg O O O Al", "tags": "111111010110011001101100110001111110100000001100101011010100010101000000212212122222111121121111122112211112221212222211212122112222211111212211111111111111111111", "positions_angstrom": [[1.637, 5.594, 12.103], [3.064, 7.646, 12.349], [9.394, 9.88, 10.946], [1.4, 0.313, 10.093], [9.736, 5.227, 11.277], [10.14, 2.008, 13.803], [4.453, 9.65, 7.052], [7.693, 0.928, 14.44], [8.537, 1.467, 6.603], [8.318, 7.34, 10.622], [3.193, 5.99, 12.073], [7.376, 3.233, 5.29], [0.946, 4.693, 7.292], [3.657, 1.141, 12.522], [5.941, 0.186, 10.927], [6.876, 3.673, 9.214], [5.668, 2.308, 6.815], [4.398, 8.657, 12.269], [1.773, 1.912, 10.442], [7.638, 4.477, 6.331], [7.429, 4.806, 10.221], [7.005, 2.136, 9.649], [7.037, 1.801, 6.075], [3.736, 7.984, 9.111], [0.851, 1.321, 13.021], [10.378, 10.279, 9.76], [4.227, 7.091, 6.704], [0.634, 2.072, 6.883], [2.06, 8.692, 7.185], [6.335, 8.17, 19.194], [4.092, 5.35, 13.201], [3.892, 5.834, 10.606], [5.304, 7.928, 11.128], [0.719, 2.189, 11.623], [7.923, 8.933, 12.797], [10.15, 5.696, 7.316], [8.911, 8.483, 11.668], [1.544, 3.213, 7.621], [5.978, 0.838, 9.462], [6.539, 0.26, 5.698], [0.088, 8.867, 9.018], [5.784, 6.479, 8.681], [7.687, 3.846, 7.829], [4.573, 2.698, 7.941], [5.279, 8.308, 15.314], [4.768, 6.999, 9.87], [0.469, 8.68, 7.436], [9.09, 5.178, 6.19], [5.082, 8.801, 13.714], [5.279, 3.87, 8.856], [6.209, 9.368, 16.018], [10.352, 9.984, 6.66], [3.258, 1.938, 11.132], [8.982, 1.783, 14.848], [9.738, 0.863, 8.79], [0.103, 6.075, 12.318], [5.798, 6.813, 7.073], [8.705, 5.817, 10.197], [4.536, 1.378, 8.897], [9.944, 0.983, 7.19], [3.575, 8.362, 7.522], [5.788, 6.768, 15.236], [6.461, 5.6, 6.244], [3.482, 10.012, 12.075], [6.073, 9.755, 6.915], [5.012, 1.32, 13.359], [9.519, 5.755, 8.809], [6.605, 8.215, 6.763], [3.15, 3.108, 7.28], [6.627, 10.364, 8.331], [1.504, 2.949, 9.209], [10.481, 7.232, 6.918], [4.682, 1.511, 21.83], [7.968, 0.447, 18.136], [1.179, 8.232, 23.22], [1.177, 9.486, 21.636], [3.174, 2.918, 19.279], [6.428, 5.647, 22.119], [4.756, 0.488, 18.187], [1.182, 6.76, 21.832], [6.428, 4.273, 23.589], [8.176, 9.488, 21.637], [9.929, 5.649, 22.119], [4.681, 2.98, 23.221], [1.665, 5.215, 17.82], [1.195, 4.102, 19.466], [9.908, 1.487, 18.215], [2.873, 5.31, 20.1], [8.179, 6.763, 21.829], [9.909, 5.431, 19.619], [1.178, 10.626, 18.01], [1.182, 4.234, 21.64], [3.203, 8.212, 19.088], [6.442, 0.176, 20.024], [9.841, 6.861, 17.934], [1.193, 9.172, 19.409], [2.856, 1.298, 18.109], [2.931, 1.833, 23.647], [2.929, 4.274, 23.598], [7.504, 5.466, 17.912], [8.234, 4.083, 19.498], [9.924, 1.834, 23.647], [2.931, 7.084, 23.647], [6.434, 5.45, 20.092], [0.928, 3.875, 15.014], [2.992, 6.914, 17.43], [5.682, 4.018, 15.201], [6.428, 9.524, 23.595], [8.18, 1.516, 21.821], [4.679, 6.762, 21.828], [2.9, 10.609, 19.984], [9.927, 0.398, 22.12], [7.234, 3.934, 16.461], [6.428, 7.082, 23.646], [9.929, 7.084, 23.645], [4.685, 9.487, 21.634], [4.676, 4.235, 21.638], [2.929, 0.398, 22.119], [9.934, 8.137, 19.736], [9.997, 5.885, 13.758], [1.178, 1.511, 21.836], [4.716, 9.486, 19.554], [4.681, 8.232, 23.219], [8.59, 3.085, 17.814], [2.929, 9.525, 23.588], [8.179, 2.982, 23.216], [4.614, 4.287, 19.608], [6.292, 2.978, 19.316], [8.179, 4.24, 21.634], [6.434, 1.831, 23.644], [8.178, 8.232, 23.22], [9.928, 4.276, 23.591], [6.431, 0.395, 22.119], [1.14, 2.692, 17.846], [9.619, 5.627, 16.446], [2.206, 3.859, 16.343], [8.238, 9.346, 19.407], [8.621, 8.418, 17.582], [1.179, 2.984, 23.224], [6.37, 2.175, 16.801], [2.93, 5.646, 22.124], [9.924, 9.525, 23.592], [9.907, 0.151, 19.874], [3.348, 5.459, 15.895], [8.626, 3.437, 15.092], [7.959, 10.062, 16.181], [1.575, 8.984, 12.084], [6.384, 1.362, 18.421], [2.416, 1.562, 13.524], [9.948, 4.742, 15.001], [3.412, 2.212, 16.392], [4.704, 5.854, 18.222], [3.846, 8.183, 16.175], [0.654, 10.262, 13.022], [5.144, 2.034, 15.205], [9.974, 2.889, 19.823], [6.284, 6.507, 18.657], [6.796, 0.101, 12.762], [9.545, 1.069, 16.205], [10.455, 7.718, 11.992], [1.108, 7.792, 17.751], [4.762, 5.441, 14.785]]}, "run_times": ["melt and quench of 2 cells with the learned potential PET-MAD, 64 runs (162 atoms): 2,383 to 5,736 s each on 4 vCPUs (AMD EPYC, Intel Xeon).", "r²SCAN relaxation, 128 runs (162 atoms): 90 to 1,083 s each on 16 vCPUs (AMD EPYC, Intel Xeon).", "HSE06 single point, 4 runs (162 atoms): 473 to 665 s each on 16 vCPUs (AMD EPYC, Intel Xeon)."]}